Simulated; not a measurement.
{"formula": "Sr2Cu2O5", "space_group": "Ima2", "property": "band gap", "method": {"name": "HSE06, without phonons or spin–orbit coupling", "program": "dft", "known_error": "In our tests HSE06 left no gap in two magnets that are measured to have one of about 1 eV or more."}, "notes": ["The calculation keeps the crystal's symmetry, so it could miss a gap that needs orbitals or charges to order, or atoms to pair.", "The remaining notes are on the crystal's structure and ground state.", "Without a U, r²SCAN can turn an insulating oxide or halide with moments into a metal.", "r²SCAN can give a metal moments that are too large, or that the real one lacks, and can choose the wrong order."], "caution": "Some of these results are doubtful; see the notes after them.", "structure": {"cell": {"a": 15.99, "b": 5.387, "c": 5.432}, "sites": [["Sr", "8c", 0.1096, 0.0021, 0], ["Cu", "4a", 0, 0, 0.5007], ["Cu", "4b", 0.25, 0.5575, 0.0259], ["O", "4b", 0.25, 0.6317, 0.3523], ["O", "8c", 0.0019, 0.7488, 0.2529], ["O", "8c", 0.1394, 0.0183, 0.4922]], "relaxed_in": "r²SCAN", "starting_structure": "a calculated one from the Alexandria database"}, "values": {"band_gap_eV": 0.0, "sizes_of_the_largest_moments_within_atomic_spheres_μB": {"Cu": 0.87, "O": 0.3}}, "ground_state": {"method": "r²SCAN", "program": "dft", "energy_above_hull_meV_per_atom": 110, "band_gap_eV": 0.0, "magnetic_order": "antiferromagnetic"}, "notes_on_the_results": {"notes": ["HSE06's result is from a start with a U on the d or f orbitals (but none in the result), which ends 2 meV per atom below the usual start, with no atom moved.", "The moments change markedly in HSE06: one on Cu is 0.87 μB and has turned over, against 0.34 μB in r²SCAN.", "HSE06's run for the gap ends with other moments than the ground state's: the moment on one O goes from 0.00 to 0.30 μB.", "The remaining notes are on the crystal's structure and ground state.", "Another structure of this formula, one from the Materials Project in space group Pbam, lies 55 meV per atom below the crystal."]}, "run_times": {"this_property": ["HSE06 single point with band energies (36 atoms, 36 k-points, bands at 7 k-points, spin-polarised): 84 min on 32 vCPUs (AMD EPYC).", "PBEsol+U single point (36 atoms, 9 k-points, spin-polarised): 27 s on 4 vCPUs (AMD EPYC).", "HSE06 single point (36 atoms, 36 k-points, spin-polarised): 2.9 min on 32 vCPUs (AMD EPYC).", "HSE06 single point with band energies (36 atoms, 36 k-points, bands at 7 k-points, spin-polarised): 3.6 min on 32 vCPUs (AMD EPYC).", "Together these used 48 vCPU-hours."]}}